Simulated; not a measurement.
{"series": "Scattering at NiAl(100), ending in Al, with roughness on the atoms' scale", "what_changes": "the roughness", "about": "These values are gathered from the members' own records, and the series may have further members that aren't given here. A pair of members is compared in the methods that have both. The methods disagree on it if two put it in opposite orders, each by more than any stated margin, and it's otherwise too close to tell if one is within that margin. Signs are counted likewise. A percentage is null where the mean size is within the margin. Agreement between methods doesn't show that they're right.", "quantities": [{"quantity": "drift_lost", "methods_and_checks": ["Plane-wave PAW DFT in the DFT code gave the probabilities with which the face reflects each Bloch state at the Fermi level of a half-infinite crystal into each other one. Boltzmann's equation then gave what that costs a current along the face, with the crystal's own band velocities and one mean free path for all states. Nothing is fitted. Structures were relaxed in r²SCAN (with rVV10 under a sheet), in cells about 1 nm wide, but for steps and ordered layers. A learned potential first relaxed any defects and roughness, and annealed or melted any cover that was laid at random, which may have ordered. All methods share those structures. Faces and their endings were chosen by their geometry, and not by their energies. drift_lost is 0 for a face that keeps every electron's velocity along it, and 1 for a diffuse one, and it passes 1 where electrons are turned back. One minus it is the specularity that gives a thick film the same resistivity under Fuchs' boundary condition on this crystal's own Fermi surface. That isn't the one that the free-electron formula would fit, nor the share that keeps its wavevector. The added resistivity times the thickness is for one such face on a film that is much thicker than the mean free path, and doesn't depend on that path. Both are means over the current's directions in the face, unless one is named. A point defect's cross-section is the rise in drift_lost over the flat bare face's, times the area for each defect. The atoms are frozen. Left out are roughness on scales beyond the cell, any conduction by surface states or by a covering layer itself, collisions while an electron lingers at the face, and a thin film's own quantised bands. This method missed its lab check. The main method differed from 14 measured rises in resistivity of thin single-crystal films, of 6 elemental metals, by a factor of 1.8 on average (all too low), with a guessed roughness or cover and the other face diffuse. In the one magnet it was over fourfold too low. It differed from 12 measured effects of covering or roughening a face by a factor of 2.0 on average, and on differences between one metal's covers did hardly better than predicting none. Nearly all of those measurements are from one laboratory. No compound has a firm check. Earlier calculations of scattering at faces missed too. For adsorbates in eight small cells, a cutoff of 570 eV, a thicker slab and a denser self-consistent mesh each moved drift_lost by at most 1.5%, four times the summed k-points by at most 3% (but one bare face's by 7%), and a deeper and finer relaxation by at most 6%. Cells 1.5 times as wide moved it by at most 3% for four rough faces and by +13% for an oxidised one, and raised four lone adsorbates' cross-sections by 0 to 23%. A smearing of 0.2 eV can itself change a face's reflections. Quantum wave packets, in tight-binding models fitted to DFT, were run on wide unrelaxed films 4 to 10 nm thick, with a lifetime of 15 fs. Their rise over the bulk's resistivity was the following multiple of this model's for the same finite film: 1.07 to 1.4 for rough Cu(111) and Cu(100), 1.4 to 1.6 for rough Rh(111), 1.6 to 2.4 for rough Mo(100), 0.8 to 0.9 for flat Cu(111), 1.2 to 1.3 for flat Rh(111), and 1.6 to 1.9 for flat Mo(100). On flat Cu(100) they gave a rise of 2 to 4%, where this model gives under 0.5%."], "members": [{"member": "flat and bare", "r²SCAN": 0.023, "PBEsol": 0.023}, {"member": "a quarter of a further layer, on random sites", "note": "A whole layer of the conductor is 2.86 Å thick.", "r²SCAN": 0.759, "PBEsol": 0.74, "LAK": 0.761}, {"member": "half of a further layer, on random sites", "note": "A whole layer of the conductor is 2.86 Å thick.", "r²SCAN": 0.85, "PBEsol": 0.833, "LAK": 0.843}, {"member": "three quarters of a further layer, on random sites", "note": "A whole layer of the conductor is 2.86 Å thick.", "r²SCAN": 0.863, "PBEsol": 0.851, "LAK": 0.857}, {"member": "about half of a further layer, on the sites nearest to one point", "note": "It has one in each 131 Å². A whole layer of the conductor is 2.86 Å thick.", "r²SCAN": 0.856, "PBEsol": 0.826, "LAK": 0.86}, {"member": "about one further layer's atoms, heaped two layers high about one point", "note": "It has one in each 131 Å². A whole layer of the conductor is 2.86 Å thick.", "r²SCAN": 0.854, "PBEsol": 0.836, "LAK": 0.849}, {"member": "half of a further layer, as a strip between two straight steps", "note": "A whole layer of the conductor is 2.86 Å thick. Its steps are about 14.3 Å apart.", "r²SCAN": 0.512, "PBEsol": 0.512, "LAK": 0.508}]}]}